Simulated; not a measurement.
{"formula": "Y2Ru5InB2", "space_group": "P4/mbm", "property": "Mössbauer parameters", "of": {"nucleus": "99Ru"}, "method": {"name": "r²SCAN", "program": "dft", "known_error": "In our tests its isomer shifts missed 11 measured ones by 0.06 mm/s on average, of a range of 1.9."}, "notes": ["The parameters are for atoms at rest. Velocities are for the γ ray of 89.4 keV. The coupling is eQVzz, for the excited level's tabulated quadrupole moment Q of +231 mb (Stone, IAEA, INDC(NDS)-0833, 2021). A site's number counts its element's sites in the structure's order.", "The isomer shift is against Ru metal, from the density at the nucleus by a straight line that is fitted to the measured shifts of 11 sites. Four of those are complex ions, which we calculated in salts of our own choice. We haven't compared this nucleus's calculated couplings with measured ones.", "Spin–orbit coupling is left out, which can move the gradients at and beside In. In our tests it moved some heavy elements' by next to nothing, and Bi's in Bi₂Se₃ by over half."], "values": {"sites": {"Ru1": {"isomer_shift_mm_per_s": -0.17, "quadrupole_coupling_mm_per_s": -0.6, "Vzz_1e21_V_per_m2": -7.73, "asymmetry": 0.68, "Vzz_axis": "at right angles to c"}, "Ru2": {"isomer_shift_mm_per_s": -0.35, "quadrupole_coupling_mm_per_s": 0.3, "Vzz_1e21_V_per_m2": 3.88, "asymmetry": 0.17, "Vzz_axis": "at right angles to c"}}, "mean_isomer_shift_mm_per_s": -0.31}, "structure": {"cell": {"a": 9.695, "c": 3.134}, "sites": [["Y", "4g", 0.1765, 0.6765, 0], ["Ru", "2c", 0, 0.5, 0.5], ["Ru", "8j", 0.0701, 0.2264, 0.5], ["In", "2a", 0, 0, 0], ["B", "4g", 0.3785, 0.8785, 0]], "relaxed_in": "r²SCAN", "starting_structure": "a calculated one from the Alexandria database"}, "ground_state": {"method": "r²SCAN", "program": "dft", "energy_above_hull_meV_per_atom": 21, "magnetic_order": "none"}, "notes_on_the_results": {"notes": ["At Ru2, a coarser mesh of k-points changes the quadrupole coupling by 0.03 mm/s.", "By Löwdin's projections, Ru1's d orbitals hold 7.28 electrons, and dxy + dx²−y² − (dxz + dyz)/2 − dz² is +0.29, with z along the axis of Vzz; Ru2's d orbitals hold 7.40 electrons, and dxy + dx²−y² − (dxz + dyz)/2 − dz² is −0.30, with z along the axis of Vzz. These counts move charge from anions to cations, so they compare only between sites with like neighbours, and to about 0.03 electron. A positive imbalance makes Vzz more positive, but uneven p orbitals, which aren't counted, often outweigh it."]}, "run_times": {"this_property": ["r²SCAN single point with electric field gradients, 2 runs (20 atoms): 14 s (288 k-points) and 22 s (640 k-points) on 16 vCPUs (Intel Xeon).", "r²SCAN single point (20 atoms, 288 k-points): 24 s on 16 vCPUs (Intel Xeon).", "Together these used 16 vCPU-minutes."]}}